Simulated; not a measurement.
{"formula": "RbAg2HfBr8", "space_group": "P-1", "property": "relaxed structure and formation energy", "method": {"name": "r²SCAN+rVV10", "program": "dft"}, "notes": ["The values with spin–orbit coupling rest on a further run, with no atom moved. All the others leave it out.", "The hull is built from a list of measured and predicted phases of these elements, in the same method. Most of those were relaxed by a learned potential and then loosely by DFT, which in a few left the potential's cell as it was.", "In our tests the cohesive energies of 22 transition metals missed by 0.4 eV per atom on average, and a compound carries its elements' errors in proportion.", "The states at the Fermi level are averaged over about 0.1 eV.", "A label such as Br1 counts that element's sites, in the structure's order.", "The formation energy is relative to bcc Rb, fcc Ag, hcp Hf and solid Br₂.", "Our list of phases has no other structure of this formula, so none was compared."], "caution": "Some of these results are doubtful; see the notes after them.", "values": {"formation_energy_eV_per_atom": -1.13, "energy_above_hull_meV_per_atom": 50, "cohesive_energy_eV_per_atom": 3.27, "band_gap_eV": 0.0, "states_at_fermi_level_per_eV_per_atom": 0.19, "unenhanced_sommerfeld_coefficient_mJ_per_K2_per_mol_of_atoms": 0.45, "density_g_per_cm3": 4.99, "volume_Å3_per_atom": 31.02, "magnetic_order": "none", "formation_energy_with_spin_orbit_eV_per_atom": -1.127, "band_gap_with_spin_orbit_eV": 0.0, "states_at_fermi_level_with_spin_orbit_per_eV_per_atom": 0.19, "dimensions_of_bonding": 3, "is_polar": false, "nearest_neighbours_Å": {"Ag–Br": 2.58, "Hf–Br": 2.59, "Rb–Br": 3.39}, "neighbours": {"Rb": "10 Br at 3.39 to 3.94 Å", "Ag": "5 Br at 2.58 to 3.11 Å [2 more Br at 3.63 to 3.68 Å]", "Hf": "6 Br (2 at 2.59 and 4 at 2.62 Å) [HfBr₆ octahedron]", "Br1": "1 Hf at 2.62 Å, 1 Ag at 3.11 Å (Hf–Br–Ag 108°) and 2 Rb at 3.76 and 3.94 Å", "Br2": "1 Hf at 2.59 Å, 1 Ag at 2.99 Å (Hf–Br–Ag 82°) and 1 Rb at 3.39 Å", "Br3": "1 Hf at 2.62 Å and 1 Ag at 2.64 Å (Hf–Br–Ag 88°)", "Br4": "2 Ag at 2.58 and 2.68 Å (88° apart), 1 Br at 3.07 Å and 2 Rb at 3.56 and 3.77 Å"}, "shortest_distances_of_other_pairs_Å": {"Ag–Ag": 3.66, "Ag–Hf": 3.67}, "lowest_mixture_of_other_formulas": [{"formula": "Ag3Br4", "space_group": "C2/m", "share_of_atoms": 0.389, "formation_energy_eV_per_atom": -0.397, "structure_is_by_analogy": true}, {"formula": "Rb2HfBr6", "space_group": "Fm-3m", "share_of_atoms": 0.375, "formation_energy_eV_per_atom": -1.863, "structure_is_by_analogy": true}, {"formula": "HfBr4", "space_group": "P2/c", "share_of_atoms": 0.208, "formation_energy_eV_per_atom": -1.57, "structure_is_by_analogy": true}, {"formula": "Br2", "share_of_atoms": 0.028}], "energy_above_that_mixture_meV_per_atom": 50}, "structure": {"cell": {"a": 6.662, "b": 6.689, "c": 8.629, "alpha": 78.73, "beta": 82.64, "gamma": 83.19}, "sites": [["Rb", "1a", 0, 0, 0], ["Ag", "2i", 0.4557, 0.5139, 0.2114], ["Hf", "1g", 0, 0.5, 0.5], ["Br", "2i", 0.0763, 0.5631, 0.7764], ["Br", "2i", 0.1745, 0.8236, 0.3585], ["Br", "2i", 0.3472, 0.2718, 0.4824], ["Br", "2i", 0.4855, 0.2139, 0.0421]], "relaxed_in": "r²SCAN+rVV10", "before_relaxation": {"source": "a calculated one from the Alexandria database", "space_group": "P-1", "cell": {"a": 6.698, "b": 7.178, "c": 9.455, "alpha": 73.73, "beta": 80.77, "gamma": 83.92}, "sites": [["Rb", "1a", 0, 0, 0], ["Ag", "2i", 0.435, 0.4979, 0.2041], ["Hf", "1g", 0, 0.5, 0.5], ["Br", "2i", 0.1289, 0.5084, 0.747], ["Br", "2i", 0.233, 0.7789, 0.3442], ["Br", "2i", 0.2907, 0.237, 0.4604], ["Br", "2i", 0.4958, 0.2246, 0.0501]]}}, "notes_on_the_results": {"notes": ["DFT reaches this structure both by itself and after a learned potential has taken the relaxation's first steps. No distortion of lower symmetry was looked for, except any that an order of spins or orbitals brings, so the crystal may be unstable against one.", "The crystal's relaxation moved far from the starting structure.", "Through its 5 Br, Ag shares edges with 1 Ag and 1 Hf, and a corner with 1 Hf. Through its 6 Br, Hf shares edges with 2 Ag, and corners with 2 Ag. That count leaves out Rb.", "No lower state came from starting with parallel or opposed spins. The first, coarse run had moments, which died in the relaxation.", "Its Fermi level lies about 0.3 eV below a gap of about 2.3 eV, with 1 hole between them for every 12 atoms.", "By the formula's charges, there are holes on its Ag or its anions, which r²SCAN+rVV10 may spread too far. So the real crystal may have moments or a gap, as most other salts with such holes do in our calculations."], "on_the_method": {"known_error": "On compounds with a large volume per atom in our tests, it missed measured formation enthalpies by 0.06 eV per atom and volumes by 1.7% on average. Its competing phases and elements may have used any of our builds. Put on one zero, their energies agreed within 0.13 meV per atom in nine of ten, but about one magnetic run in fifty ended in another state."}}, "run_times": {"relaxation_and_ground_state": ["The learned potential PET-MAD, first guess at the structure, which DFT may not use (12 atoms): 11 s on 4 vCPUs (Intel Xeon).", "r²SCAN+rVV10 single point, 12 runs: from 7 s (12 atoms, 60 k-points, light settings) to 34 s (12 atoms, 32 k-points, spin-polarised) on 16 vCPUs, summing to 3.5 min.", "r²SCAN+rVV10 relaxation, 6 runs (12 atoms, spin-polarised): from 15 s (48 k-points, 2 steps) to 91 s (120 k-points, 10 steps) on 16 vCPUs (Intel Xeon), summing to 6.0 min.", "r²SCAN+rVV10 single point with band energies (12 atoms, 120 k-points, bands at 304 k-points): 24 s on 16 vCPUs (Intel Xeon).", "r²SCAN+rVV10 single point with density of states (12 atoms, 60 k-points, 480-point k-mesh for the density of states): 25 s on 16 vCPUs (Intel Xeon).", "r²SCAN+rVV10+SOC single point with density of states (12 atoms, 60 k-points, 480-point k-mesh for the density of states): 78 s on 16 vCPUs (Intel Xeon).", "Together these used 3.1 vCPU-hours."]}}